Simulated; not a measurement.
{"what": "the Hf 4f and O 1s XPS lines at a defect", "defect": "a vacancy of O", "place": "0.9 Å into the amorphous HfO₂ from interface 2, the first interface of SiO₂ with HfO₂", "stack": "HfO₂/SiO₂ on Si(110)", "series": ["XPS lines: the O vacancy in a stack of HfO₂/SiO₂ on Si(110), by its depth at interface 2, the first interface of SiO₂ with HfO₂"], "model": "The clean cell has 290 atoms and is 10.9 × 11.5 Å in the plane. It repeats 15 Å of Si, 5 Å of amorphous SiO₂, 10 Å of amorphous HfO₂ and 5 Å of amorphous SiO₂, with no vacuum. The cell is a periodic stack of 15 Å of Si(110), at its own r²SCAN lattice in the plane, and 10 Å of amorphous HfO₂, of about 8.9 g/cm³, with 5 Å of amorphous SiO₂ between them on each side. The channel's two faces have 20 Si–O and 4 Si–H bonds. The film has just enough oxygen to close every shell. The learned potentials NEP89 and PET-MAD melted the film and cooled it over about 160 ps, with restraints that kept the faces' chosen bonds, the layers and a small dipole, and kept it from crystallising. It was chosen from several such quenches for a clean gap and a weak field in the channel, in r²SCAN. r²SCAN made and undid 24 defects in it, to let it settle, and relaxed its atoms and its period. A real interface has many local structures, and this is only one model.", "method": "XPS binding energies by ΔSCF in VASP 6.6.1, with plane waves to 420 eV and PAW potentials, in the screened hybrid HSE06, the meta-GGA r²SCAN and the GGA PBEsol, each self-consistent. A binding energy is the total energy with one core electron taken from one atom, less the ground state's, with the atoms held. The valence electrons relax about the hole. The hole is spherical and has no spin, and the other core electrons are frozen, so there are no multiplets, spin–orbit splittings, satellites or widths. The structures were relaxed beforehand in our DFT code's HSE06. The runs have the one k-point (¼, ¼, ¼). The electron leaves the cell, and the hole's periodic images are removed by this study's own solution of Komsa and Pasquarello's model, with the layers' calculated optical permittivities. That leaves a lone hole at its nearest interface, with the thick layer on each side going on for ever, and with any layer of under 8.5 Å between them as it is. No layer has free carriers. The defect has the lowest form that a search found near its site, from starts that were built by rule or proposed by learned potentials. It's named as it was built, and its bonds show what it became. Only a few of the added and near atoms have a hole. Most near ones were picked for a bond to an added atom or for the largest change of their potential in our DFT code, so they aren't typical. Each charge has the spin that a search for lower electronic states found in our DFT code, and keeps it with the hole. Of the charges that stayed at the defect, those given are up to three that HSE06 has lowest as the Fermi level crosses the gap of Si, with the one at its top, and the neutral one of a bare O vacancy. None under −4 was tried, and those over +4 only for some impurities and added protons. The defect's own images are removed by that model too, with static permittivities, and its cell is lined up with the clean stack at the far atoms. The PAW files are H, Hf_sv_GW, O and Si_GW. VASP's warning from BRMIX comes once, as a charged cell's run starts from neutral atoms' densities, and is harmless there. Where mixing didn't settle, a run went on by direct minimisation, and any error from FEXCP is that first try's.", "known_errors": "Against measurements, this study's HSE06 values (r²SCAN's at metals) were off on average by 0.32 eV (28.4%) in 55 shifts of atoms at interfaces or defects (with the right sign in 50 of the 51 of 0.3 eV or more), 0.33 eV (12.1%) in 16 shifts between layers (with the right sign in 16 of the 16 of 0.3 eV or more) and 0.42 eV (42% of a typical shift of 1 eV) in 38 lines counted from another element's or from a metal's Fermi level. Our marks are 25% with nine right signs in ten for each of the first two groups, and 0.5 eV for the third. By those, the first misses. Without GeO₂'s values, whose miss led us to change Ge's PAW file, the first group was 0.29 eV (26.6%) off, and the first misses. 49 more measured values have no calculated one. A measured peak's assignment to a bonding is itself often inferred, and some were measured on another shell, as Ga's and Ge's 3d. Of the shifts in the first two groups, O's 12 were 0.50 eV (32.1%) off. As a test of the frozen core, HSE06's shifts between gas molecules were set against all-electron ΔSCF in PySCF: Hf 4f was, on average over 3 shifts, 0.29 eV (21%) too large; O 1s was, on average over 15 shifts, 0.02 eV (1%) off. In r²SCAN, a cell of twice the area moved six shifts in three clean stacks by up to 0.04 eV (4% of a shift of 1 eV), and a 4 × 4 mesh of k-points by up to 0.01. A shift between two layers includes this model's interface dipole. Its error can only be judged from the band offsets, which have the functional's own error too. In our DFT code's HSE06 its barrier for holes from Si into amorphous SiO₂, as a mean over its interfaces, is 0.91 eV (20%) under the median of 4 laboratories' measurements. In our DFT code's HSE06 its barrier for holes from amorphous HfO₂ into amorphous SiO₂, as a mean over its interfaces, is 0.26 eV (25%) under the median of 2 laboratories' measurements. Over this study's defects the size checks average 0.02, 0.03 and 0.07 eV at charges 0, ±1 and ±2 (about 9, 3 and 6% of the initial-state changes), though far-reaching forms have none. At ±3 and ±4, where few have one, the correction for the defect's images averages 0.4 eV (25%). No higher charge has one, so those are the least sure. ", "notes": ["With the defect in charge +2, 6 bonds beyond the defect's own atoms have formed or broken, so the changes include a rearrangement of the stack.", "A hole and its periodic images can pull an empty level under the filled ones, and the lowest state then has electrons in that level, which sudden photoemission need not put there. Where that happened or was likely, or the run didn't settle, the value is instead that of the state which direct minimisation reaches from the ground state's orbitals, with no empty bands, of which VASP warns. That is so in HSE06, r²SCAN and PBEsol for Hf260 in the clean stack, Hf265 in the clean stack, Hf255 in the clean stack, Hf184 in the clean stack and Hf184 in charge 0, and in r²SCAN and PBEsol for O174 in charge +2.", "No value is given where a run didn't converge or gave no result. That is so in HSE06, r²SCAN and PBEsol for Hf184 in charge +2.", "No value is given where the hole pulls an empty level under the filled ones, and draws electrons into it, which sudden photoemission need not do. That is so in HSE06, r²SCAN and PBEsol for O284 in charge +2, and in r²SCAN and PBEsol for O242 in charge +2."], "conventions": "A shift is positive where the binding energy is higher, and counts from a layer's mean line in the clean stack: Hf 4f from that of the amorphous HfO₂ and O 1s from that of the amorphous SiO₂ between interfaces 1 and 2. A mean line is that of the layer's regular inner atoms, with their mean initial state and the mean screening of up to three of them. A shift's initial-state part is that of the core's Kohn–Sham level in the ground state, and its final-state part is the rest, which comes from how the hole is screened. Each binding energy is calculated as a difference from the same line in a gas, and put on an absolute scale by the measured O 1s at 539.9 eV in H₂O (as given in Huang, J. Chem. Theory Comput., 20, 7990, 2024). A shift uses no measured value. The valence edge of Si is its bulk's, at the layer's middle in the clean stack, in each functional's own bands, and a crystal's includes spin–orbit coupling. Its distance from this cell's last filled level is our DFT code's, with r²SCAN's for PBEsol. A measurement from the Fermi level is higher by that level's height over the edge. An IAO charge is an atom's charge in our DFT code's intrinsic atomic orbitals, in HSE06, without the hole. Atoms keep their numbers in the clean stack. A depth counts from the plane that divides two layers, which an interface's own atoms can lie on either side of. Interface 1 is the upper (110) face of Si under SiO₂. Interface 2 is the first interface of SiO₂ with HfO₂. Interface 3 is the second interface of SiO₂ with HfO₂. Interface 4 is the lower (110) face of Si under SiO₂. Added atoms follow the last. A change is an atom's binding energy with the defect, less its own in the clean stack. Places in Å count from the defect's centre, with z across the layers. In the model of the images the defect is three Gaussian charges of either sign, at that centre and 4 Å above and below it, which add up to its own and are fitted to the far atoms' levels. A size check is what a cell of twice the area, relaxed again, would add to a line's initial-state part, going by the potential at that atom in our DFT code's HSE06. The values don't include it.", "mean_lines_of_the_clean_stack": [{"line": "O 1s", "layer": "amorphous SiO₂ between interfaces 1 and 2", "inner_atoms": 19, "of_which_a_hole_counts_in_the_mean": 3, "shift_eV": "the zero", "O 1s binding energy from the valence edge of Si, eV": {"HSE06": 531.88, "r²SCAN": 532.19, "PBEsol": 532.32}, "standard_deviation_of_their_initial_state_shifts_in_PBEsol_eV": 0.23, "slope_of_the_layer's_initial_state_shifts_along_z_in_PBEsol_eV_per_nm": 0.42, "part of the line that is screening by the other layers, in the continuum model, eV": -0.62}, {"line": "Hf 4f", "layer": "amorphous HfO₂", "inner_atoms": 14, "of_which_a_hole_counts_in_the_mean": 3, "shift_eV": "the zero", "Hf 4f binding energy from the valence edge of Si, less that of gaseous HfF₄ from the vacuum, eV": {"HSE06": -8.82, "r²SCAN": -8.5, "PBEsol": -8.36}, "standard_deviation_of_their_initial_state_shifts_in_PBEsol_eV": 0.22, "slope_of_the_layer's_initial_state_shifts_along_z_in_PBEsol_eV_per_nm": -0.18, "part of the line that is screening by the other layers, in the continuum model, eV": 0.01}, {"line": "O 1s", "layer": "amorphous HfO₂", "inner_atoms": 29, "of_which_a_hole_counts_in_the_mean": 3, "shift_eV": {"HSE06": -1.73, "r²SCAN": -1.76, "PBEsol": -1.64}, "O 1s binding energy from the valence edge of Si, eV": {"HSE06": 530.15, "r²SCAN": 530.42, "PBEsol": 530.68}, "standard_deviation_of_their_initial_state_shifts_in_PBEsol_eV": 0.32, "slope_of_the_layer's_initial_state_shifts_along_z_in_PBEsol_eV_per_nm": -0.18, "part of the line that is screening by the other layers, in the continuum model, eV": 0.01}, {"line": "O 1s", "layer": "amorphous SiO₂ between interfaces 3 and 4", "inner_atoms": 14, "of_which_a_hole_counts_in_the_mean": 3, "shift_eV": {"HSE06": -0.12, "r²SCAN": -0.11, "PBEsol": -0.07}, "O 1s binding energy from the valence edge of Si, eV": {"HSE06": 531.76, "r²SCAN": 532.08, "PBEsol": 532.25}, "standard_deviation_of_their_initial_state_shifts_in_PBEsol_eV": 0.2, "slope_of_the_layer's_initial_state_shifts_along_z_in_PBEsol_eV_per_nm": 0.2, "part of the line that is screening by the other layers, in the continuum model, eV": -0.55}], "the_same_atoms_in_the_clean_stack": [{"atom": "Hf184", "place": "1.1 Å into the amorphous HfO₂ from interface 2", "bonds_angstrom": {"O284": 1.982, "O219": 2.002, "O287": 2.092, "O243": 2.142, "O256": 2.149, "O172": 2.208, "O122": 2.472}, "iao_charge": 1.53, "Hf 4f shift, eV": {"HSE06": 0.01, "r²SCAN": 0.01, "PBEsol": 0.0}, "parts_of_PBEsol's_shift_eV": {"initial_state": -0.1, "final_state": 0.1}}, {"atom": "O284", "place": "0.3 Å into the amorphous SiO₂ from interface 2", "bonds_angstrom": {"Si142": 1.593, "Hf184": 1.982}, "bond_angles_degrees": [129], "iao_charge": -0.86, "O 1s shift, eV": {"HSE06": -1.47, "r²SCAN": -1.49, "PBEsol": -1.41}, "parts_of_PBEsol's_shift_eV": {"initial_state": -0.92, "final_state": -0.49}}, {"atom": "O242", "place": "1.5 Å into the amorphous HfO₂ from interface 2", "bonds_angstrom": {"Hf274": 1.991, "Hf283": 2.034, "Hf275": 2.049}, "bond_angles_degrees": [104, 106, 118], "iao_charge": -0.71, "O 1s shift, eV": {"HSE06": -1.59, "r²SCAN": -1.67, "PBEsol": -1.52}, "parts_of_PBEsol's_shift_eV": {"initial_state": -0.49, "final_state": -1.03}}, {"atom": "O174", "place": "0.2 Å into the amorphous HfO₂ from interface 2", "bonds_angstrom": {"Si230": 1.601, "Hf275": 2.082, "Hf241": 2.551}, "bond_angles_degrees": [105, 110, 138], "iao_charge": -0.87, "O 1s shift, eV": {"HSE06": -0.84, "r²SCAN": -0.88, "PBEsol": -0.8}, "parts_of_PBEsol's_shift_eV": {"initial_state": -0.27, "final_state": -0.53}}], "with_the_defect": [{"charge": "+2", "net_spin_moment_mu_B": 0, "Fermi levels at which our DFT code's HSE06 has it lowest of the charges that stayed at the defect, in eV over the valence edge of Si where that layer comes nearest, in a gap of 1.13 eV": [0.0, 0.68], "place": "0.9 Å into the amorphous HfO₂ from interface 2", "new_bonds_angstrom": {"O123–Hf274": 2.7, "O250–Hf253": 2.14, "Hf275–O284": 2.29}, "broken_bonds_angstrom": {"Hf145–O250": 3.66, "O174–Hf275": 3.31, "O202–Hf274": 3.93, "O256–Hf265": 2.92, "O280–Hf285": 3.24}, "atoms_with_a_hole": [{"atom": "Hf184", "which": "2.1 Å from the defect's centre", "place": "1.1 Å into the amorphous HfO₂ from interface 2", "bonds_angstrom": {"O172": 2.005, "O256": 2.061, "O243": 2.07, "O287": 2.088, "O284": 2.132, "O122": 2.326}, "iao_charge": 1.6}, {"atom": "O284", "which": "2.3 Å from the defect's centre", "place": "0.2 Å into the amorphous SiO₂ from interface 2", "bonds_angstrom": {"Si142": 1.67, "Hf184": 2.132, "Hf275": 2.289}, "bond_angles_degrees": [88, 132, 137], "iao_charge": -0.88}, {"atom": "O242", "which": "2.7 Å from the defect's centre", "place": "1.2 Å into the amorphous HfO₂ from interface 2", "bonds_angstrom": {"Hf274": 1.971, "Hf275": 2.028, "Hf283": 2.274}, "bond_angles_degrees": [102, 104, 132], "iao_charge": -0.75, "O 1s shift, eV": {"HSE06": -0.49}, "change_eV": {"HSE06": 1.11}}, {"atom": "O174", "which": "2.1 Å from the defect's centre", "place": "0.3 Å into the amorphous HfO₂ from interface 2", "bonds_angstrom": {"Si230": 1.624, "Hf241": 2.057}, "bond_angles_degrees": [137], "iao_charge": -0.88, "O 1s shift, eV": {"HSE06": -0.57, "r²SCAN": -0.65, "PBEsol": -0.61}, "parts_of_PBEsol's_shift_eV": {"initial_state": 0.02, "final_state": -0.63}, "change_eV": {"HSE06": 0.26, "r²SCAN": 0.23, "PBEsol": 0.19}, "parts_of_PBEsol's_change_eV": {"initial_state": 0.28, "final_state": -0.09}}], "near_atoms_angstrom": {"Hf184": [2.04, -0.28, 0.18], "O172": [1.33, 1.57, 0.5], "O174": [-1.82, 1.01, -0.53], "O284": [1.09, -1.69, -1.1], "Hf241": [-0.74, 1.98, 0.92], "O287": [1.14, -1.51, 1.6], "O242": [-1.62, -2.11, 0.31], "Hf275": [-1.11, -2.02, -1.65], "O190": [-1.68, 0.85, 2.32], "O122": [2.2, 0.96, -1.79], "Hf274": [-0.59, -2.62, 1.91], "O140": [-0.09, 3.38, -0.67], "O163": [-1.04, -0.85, -3.18], "Si230": [-3.37, 0.93, -0.99], "O256": [3.24, 0.35, 1.73], "O270": [0.65, 2.73, 2.61], "Hf227": [1.89, 3.08, -1.35]}, "PBEsol's initial-state changes of the near atoms' lines, with no hole, eV": {"Hf184 4f": 1.16, "O172 1s": 0.86, "O174 1s": 0.28, "O284 1s": 1.64, "Hf241 4f": 0.03, "O287 1s": 0.66, "O242 1s": 1.05, "Hf275 4f": 0.41, "O190 1s": 0.29, "O122 1s": 0.88, "Hf274 4f": 0.26, "O140 1s": 0.31, "O163 1s": 0.54, "Si230 2p": 0.26, "O256 1s": 0.12, "O270 1s": 0.04, "Hf227 4f": 0.74}}, {"charge": "0", "net_spin_moment_mu_B": 0, "Fermi levels at which our DFT code's HSE06 has it lowest of the charges that stayed at the defect, in eV over the valence edge of Si where that layer comes nearest, in a gap of 1.13 eV": [0.68, 1.13], "place": "0.9 Å into the amorphous HfO₂ from interface 2", "atoms_with_a_hole": [{"atom": "Hf184", "which": "1.9 Å from the defect's centre", "place": "1.1 Å into the amorphous HfO₂ from interface 2", "bonds_angstrom": {"O284": 1.972, "O287": 2.035, "O243": 2.169, "O172": 2.17, "O256": 2.191, "O122": 2.532}, "iao_charge": 1.24, "Hf 4f shift, eV": {"HSE06": -0.5, "r²SCAN": -0.47, "PBEsol": -0.37}, "parts_of_PBEsol's_shift_eV": {"initial_state": -0.09, "final_state": -0.28}, "change_eV": {"HSE06": -0.51, "r²SCAN": -0.49, "PBEsol": -0.37}, "parts_of_PBEsol's_change_eV": {"initial_state": 0.01, "final_state": -0.38}, "size_check_eV": -0.07}, {"atom": "O284", "which": "3.0 Å from the defect's centre", "place": "0.3 Å into the amorphous SiO₂ from interface 2", "bonds_angstrom": {"Si142": 1.595, "Hf184": 1.972}, "bond_angles_degrees": [129], "iao_charge": -0.85, "O 1s shift, eV": {"HSE06": -1.5, "r²SCAN": -1.52, "PBEsol": -1.42}, "parts_of_PBEsol's_shift_eV": {"initial_state": -0.84, "final_state": -0.58}, "change_eV": {"HSE06": -0.04, "r²SCAN": -0.03, "PBEsol": -0.01}, "parts_of_PBEsol's_change_eV": {"initial_state": 0.08, "final_state": -0.09}, "size_check_eV": -0.01}, {"atom": "O242", "which": "2.8 Å from the defect's centre", "place": "1.5 Å into the amorphous HfO₂ from interface 2", "bonds_angstrom": {"Hf274": 1.989, "Hf275": 2.041, "Hf283": 2.047}, "bond_angles_degrees": [104, 104, 119], "iao_charge": -0.7, "O 1s shift, eV": {"HSE06": -1.67, "r²SCAN": -1.75, "PBEsol": -1.59}, "parts_of_PBEsol's_shift_eV": {"initial_state": -0.47, "final_state": -1.12}, "change_eV": {"HSE06": -0.07, "r²SCAN": -0.07, "PBEsol": -0.08}, "parts_of_PBEsol's_change_eV": {"initial_state": 0.02, "final_state": -0.1}, "size_check_eV": 0.01}, {"atom": "O174", "which": "2.3 Å from the defect's centre", "place": "0.3 Å into the amorphous HfO₂ from interface 2", "bonds_angstrom": {"Si230": 1.631, "Hf275": 2.099, "Hf241": 2.398}, "bond_angles_degrees": [109, 110, 137], "iao_charge": -0.85, "O 1s shift, eV": {"HSE06": -0.48, "r²SCAN": -0.52, "PBEsol": -0.45}, "parts_of_PBEsol's_shift_eV": {"initial_state": 0.22, "final_state": -0.67}, "change_eV": {"HSE06": 0.36, "r²SCAN": 0.35, "PBEsol": 0.35}, "parts_of_PBEsol's_change_eV": {"initial_state": 0.49, "final_state": -0.14}, "size_check_eV": 0.09}], "near_atoms_angstrom": {"Hf184": [1.89, -0.27, 0.22], "Hf275": [-1.3, -1.11, -1.16], "Hf241": [-0.56, 1.85, 0.9], "O174": [-2.07, 0.76, -0.6], "O172": [1.61, 1.86, 0.5], "O287": [1.35, -1.72, 1.54], "O242": [-2.03, -1.83, 0.6], "O202": [-0.04, -2.8, -0.77], "O190": [-1.63, 0.79, 2.29], "O284": [2.19, -1.6, -1.21], "O122": [2.05, 1.11, -1.9], "Hf274": [-0.45, -2.66, 1.48], "O140": [-0.23, 3.14, -0.84], "O163": [-0.94, -0.86, -3.07], "Si142": [1.48, -3.01, -1.42], "O256": [3.02, 0.23, 2.03], "O270": [0.57, 2.62, 2.59]}, "PBEsol's initial-state changes of the near atoms' lines, with no hole, eV": {"Hf184 4f": 0.01, "Hf275 4f": -0.01, "Hf241 4f": -0.02, "O174 1s": 0.49, "O172 1s": 0.15, "O287 1s": 0.19, "O242 1s": 0.02, "O202 1s": 0.03, "O190 1s": 0.02, "O284 1s": 0.08, "O122 1s": -0.01, "Hf274 4f": -0.1, "O140 1s": 0.02, "O163 1s": 0.06, "Si142 2p": 0.03, "O256 1s": -0.02, "O270 1s": -0.03}}], "agreement_of_the_functionals_on_the_changes": {"margin": 0.1, "all methods": {"on_each_atom's_sign": {"agree": 3, "disagree": 0, "too_close_to_tell": 2}, "on_each_pair's_order": {"agree": 8, "disagree": 0, "too_close_to_tell": 2}}, "r²SCAN against HSE06": {"on_each_atom's_sign": {"agree": 3, "disagree": 0, "too_close_to_tell": 2}, "on_each_pair's_order": {"agree": 8, "disagree": 0, "too_close_to_tell": 2}, "mean_difference": -0.002, "mean_absolute_difference_as_percent_of_the_mean_size": 5.6, "mean_absolute_difference_in_changes_between_atoms_as_percent_of_their_mean_size": 5.8}, "PBEsol against HSE06": {"on_each_atom's_sign": {"agree": 3, "disagree": 0, "too_close_to_tell": 2}, "on_each_pair's_order": {"agree": 8, "disagree": 0, "too_close_to_tell": 2}, "mean_difference": 0.016, "mean_absolute_difference_as_percent_of_the_mean_size": 21.0, "mean_absolute_difference_in_changes_between_atoms_as_percent_of_their_mean_size": 22.2}}, "median minutes for one hole on 32 CPUs, with each functional starting from the last one's orbitals": {"PBEsol": 9.8, "r²SCAN": 9.2, "HSE06": 59.0}, "run_times": ["single points of the ground state in VASP, in PBEsol, then r²SCAN, then HSE06, 3 runs (289 to 290 atoms): 5,479 to 6,382 s each on 32 vCPUs (AMD EPYC, Intel Xeon).", "single points with a core hole in VASP, in PBEsol, then r²SCAN, then HSE06, 18 runs (289 to 290 atoms): 3,390 to 11,487 s each on 32 vCPUs (AMD EPYC, Intel Xeon).", "single points with a core hole and no empty bands in VASP, from PBEsol's ground state, in PBEsol, then r²SCAN, then HSE06, 5 runs (289 to 290 atoms): 10,421 to 26,422 s each on 32 vCPUs (AMD EPYC, Intel Xeon).", "single points with a core hole and no empty bands in VASP, from PBEsol's ground state, in PBEsol, then r²SCAN, 2 runs (289 atoms): 1,458 to 2,617 s each on 32 vCPUs (AMD EPYC, Intel Xeon).", "single points with a core hole in VASP, in PBEsol, then r²SCAN (289 atoms): 2,878 s on 32 vCPUs (Intel Xeon)."]}